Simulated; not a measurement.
{"formula": "NiPt3Ag2", "space_group": "P-3m1", "property": "magnetic moments under pressure", "method": {"name": "r²SCAN, from cells of slightly less and more volume with the shape and atoms relaxed, at 0 K", "program": "dft", "known_error": "In our tests of r²SCAN on three strongly magnetic metals, the net moment's fall with pressure was within 12% of the measured one in two of them, but three times too small in YFe₂, and in 29 crystals whose d ln m/d ln V was 1 or more, another meta-GGA found no magnetic order in half, and typically differed by a factor of two in the rest."}, "notes": ["The values leave out spin–orbit coupling.", "The remaining notes are on the crystal's structure and ground state.", "r²SCAN can give a metal moments that are too large, or that the real one lacks, and can choose the wrong order."], "caution": "The crystal's structure or ground state is in some doubt; see the notes after the results.", "structure": {"cell": {"a": 2.775, "c": 13.675}, "sites": [["Ni", "1a", 0, 0, 0], ["Pt", "1b", 0, 0, 0.5], ["Pt", "2d", "1/3", "2/3", 0.1485], ["Ag", "2d", "1/3", "2/3", 0.6744]], "relaxed_in": "r²SCAN", "starting_structure": "a calculated one from the Open Quantum Materials Database"}, "values": {"log_moment_slope_with_log_volume": 0.55, "hydrostatic_bulk_modulus_GPa": 186}, "ground_state": {"method": "r²SCAN", "program": "dft", "energy_above_hull_meV_per_atom": 15, "magnetic_order": "ferromagnetic", "kind_of_order_is_decided_in_this_method": false}, "notes_on_the_results": {"notes": ["With 2% less and more volume (steps of 0.02 in ln V), and the shape and atoms relaxed, in the same magnetic order, the pressure changes by +3.93 and −3.51 GPa, which is a bulk modulus of 186 GPa. Each 1% of volume changes a by 0.30% and c by 0.40%.", "The integral of the spin density's size, which is 0.30 μB per atom, changes by −1.13% when squeezed and by +1.08% when stretched, so d ln m/d ln V is 0.55. The net moment changes by −0.015 and +0.014 μB per formula unit.", "The remaining notes are on the crystal's structure and ground state.", "The magnetic order is undecided, since the lowest states are too close to rank with confidence."]}, "run_times": {"this_property": ["r²SCAN relaxation in a fixed cell, 5 runs (6 atoms, 972 k-points, spin-polarised): from 11 s (1 step) to 28 s (3 steps) on 16 vCPUs, summing to 89 s."]}}